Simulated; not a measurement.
{"formula": "RbNaZnS2", "space_group": "C2/c", "property": "Bader charges", "method": {"name": "r²SCAN+rVV10, with Bader's analysis of the density", "program": "our DFT code", "known_error": "In our tests on over 100 crystals, our DFT code's and VASP's mean charges of an element differed by 0.01 e in the median, and by about 0.3 e at most, in perchlorates, where our DFT code's match a calculation with all the electrons."}, "notes": ["A Bader charge is not an oxidation state: in a salt it's usually smaller, and in an alloy it also counts how the atoms share the space.", "Our own script averages the atoms' charges, and gives any maximum of the density on a bond between two like atoms of a non-metal or metalloid to those atoms.", "The remaining notes are on the crystal's structure and ground state.", "The gap in r²SCAN+rVV10 is typically 20 to 30% too narrow, by our tests."], "structure": {"cell": {"a": 8.029, "b": 11.631, "c": 6.39, "beta": 123.35}, "sites": [["Rb", "4e", 0, 0.1218, 0.25], ["Na", "4e", 0, 0.7609, 0.25], ["Zn", "4e", 0, 0.4963, 0.25], ["S", "8f", 0.1837, 0.3929, 0.1288]], "relaxed_in": "r²SCAN+rVV10", "starting_structure": "a calculated one, made by putting other elements into a structure from the Materials Project or the Crystallography Open Database and relaxing it with the learned potential PET-OMat"}, "values": {"mean_charges_e": {"Rb": 0.81, "Na": 0.83, "Zn": 0.91, "S": -1.28}, "mean_basin_volumes_Å3": {"Rb": 29.7, "Na": 9.4, "Zn": 13.8, "S": 35.8}}, "ground_state": {"method": "r²SCAN+rVV10", "program": "our DFT code", "energy_above_hull_meV_per_atom": 17, "magnetic_order": "none"}, "run_times": {"this_property": ["Our DFT code, r²SCAN+rVV10 single point with Bader charges (10 atoms, 160 k-points): 6 s on 16 vCPUs (AMD EPYC)."]}}